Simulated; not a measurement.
{"formula": "C12H18Br4", "space_group": "Cc", "property": "point defect", "of": {"defect": "S on Br's site", "site": ["Br", "4a", 0.2901, 0.46, 0.6397]}, "method": {"name": "HSE06 supercell at one k-point, with the atoms held where r²SCAN+rVV10 left them after a search in PBEsol, and corrected for its size", "program": "VASP 6.6.1, with our DFT code for the band gap and the permittivities, and pydefect 0.10.1 for the correction"}, "notes": ["Charges from +1 to −1 were calculated, in a supercell of 204 atoms whose images lie 11.4 Å apart. There, at one mean-value k-point, away from Γ, VASP relaxed 14 defect structures with PBEsol, and then, with r²SCAN+rVV10, the best at each charge that the defect held. A relaxation stops, often at its first step in the second functional, once it is predicted to gain under 4 meV more in the first or 8 meV in the second, and that gain is counted. One that runs out of steps may have up to 50 meV left. The size correction (after Kumagai and Oba) uses a static permittivity of 2.9 to 3.2 by axis. Of three sites it is on the one that is lowest at a charge of −1, by 0.03 and 0.13 eV in PBEsol. Its other charges were started only there, and on another site its levels may differ. Of the four sites that Br has, only three were calculated.", "Only the nearest neighbours are listed, so longer bonds may be left out.", "The remaining notes are on the crystal's structure and ground state.", "In a crystal of molecules, the gap in r²SCAN+rVV10 was typically 35 to 45% narrower than by G₀W₀ in our tests."], "values": {"host_band_gap_eV": 5.36, "stable_charges": [1, 0, -1], "transition_levels": [{"charges": "+1/0", "above_valence_band_eV": 0.11, "below_conduction_band_eV": 5.24}, {"charges": "0/-1", "above_valence_band_eV": 2.9, "below_conduction_band_eV": 2.46}]}, "structure": {"cell": {"a": 6.545, "b": 31.113, "c": 7.548, "beta": 108.2}, "sites": [["C", "4a", 0, 0.0491, 0], ["C", "4a", 0.0085, 0.0815, 0.685], ["C", "4a", 0.1967, 0.1051, 0.2447], ["C", "4a", 0.2086, 0.1086, 0.7373], ["C", "4a", 0.2106, 0.0658, 0.1306], ["C", "4a", 0.2081, 0.1514, 0.7276], ["C", "4a", 0.3346, 0.1904, 0.0943], ["C", "4a", 0.3914, 0.2121, 0.9366], ["C", "4a", 0.3915, 0.4221, 0.3332], ["C", "4a", 0.4026, 0.1796, 0.7861], ["C", "4a", 0.4097, 0.1286, 0.3313], ["C", "4a", 0.4786, 0.1535, 0.1872], ["H", "4a", 0.0342, 0.3948, 0.899], ["H", "4a", 0.021, 0.017, 0.9513], ["H", "4a", 0.0443, 0.2709, 0.4905], ["H", "4a", 0.0487, 0.34, 0.3345], ["H", "4a", 0.0436, 0.0492, 0.6457], ["H", "4a", 0.0539, 0.1681, 0.6786], ["H", "4a", 0.0766, 0.1268, 0.1556], ["H", "4a", 0.1312, 0.0956, 0.3552], ["H", "4a", 0.1702, 0.1782, 0.043], ["H", "4a", 0.2333, 0.4362, 0.2646], ["H", "4a", 0.2682, 0.2361, 0.8747], ["H", "4a", 0.3184, 0.0707, 0.0474], ["H", "4a", 0.3629, 0.0918, 0.784], ["H", "4a", 0.3642, 0.3899, 0.3804], ["H", "4a", 0.3941, 0.1505, 0.4391], ["H", "4a", 0.3921, 0.4044, 0.0615], ["H", "4a", 0.4161, 0.1984, 0.6675], ["H", "4a", 0.4901, 0.132, 0.0766], ["Br", "4a", 0.2785, 0.3263, 0.7948], ["Br", "4a", 0.2901, 0.46, 0.6397], ["Br", "4a", 0.3119, 0.2344, 0.2777], ["Br", "4a", 0.3645, 0.02, 0.3069]], "relaxed_in": "r²SCAN+rVV10", "starting_structure": "a measured one from the Crystallography Open Database"}, "ground_state": {"method": "r²SCAN+rVV10", "program": "our DFT code", "energy_above_hull_meV_per_atom": 88, "magnetic_order": "none"}, "notes_on_the_results": {"notes": ["VASP then ran HSE06 on three of the defect's structures and on the perfect cell, with the atoms held. Those are the states that were stable in r²SCAN or might become so, and the hybrid hasn't tested any other charge. The valence-band top is the perfect cell's highest level, moved by r²SCAN's step from its k-point to the true top, and the gap of 5.4 eV is HSE06's by our DFT code.", "As the Fermi level rises through the gap, the defect's charge goes from +1 to 0, then −1. (+1/0) lies 0.11 eV above the valence-band top and 5.24 eV below the conduction-band bottom. (0/−1) lies 2.90 eV above the valence-band top and 2.46 eV below the conduction-band bottom.", "Counting from the valence-band top, the study from r²SCAN+rVV10's energies, in the same gap, has (+1/0) at 0.03 eV; (0/−1) at 2.78 eV.", "At a charge of −1, it has 1 C at 1.82 Å, where Br had 1 C at 2.00 Å. At a charge of 0, with one unpaired electron and 89% of the atoms' spin on one S, it has 1 C at 1.80 Å, where Br had 1 C at 2.00 Å. At a charge of +1, it has 1 C at 1.85 Å and 1 Br at 2.20 Å, where Br had 1 C at 2.00 Å, and lies 1.0 Å off the site, and one Br atom has moved 1.6 Å towards the defect's site.", "The level (+1/0) lies so near the valence-band top that the charge +1 may not be stable. In the study in r²SCAN, the last hole at a charge of +1 is bound hardly more deeply, if at all, than one that traps itself in the perfect crystal, which gains perhaps 0.18 eV with its self-interaction avoided. So it may belong or pass to the host, and that charge may not be stable. HSE06 often makes so wide a gap too narrow, by a few tenths of an eV or, in the widest, by over 2 eV, so levels may lie further from one edge or both than is given, and one just inside the true gap may be missed."], "on_the_method": {"known_error": "Only two deep acceptors' levels were checked, which were 0.06 and 0.13 eV deeper than measured."}}, "run_times": {"this_property": ["Our DFT code, r²SCAN single point, 2 runs (68 atoms): 12 s (15 k-points) and 27 s (60 k-points) on 16 vCPUs (AMD EPYC).", "Our DFT code, r²SCAN single point with band energies, 3 runs (68 atoms): from 17 s (15 k-points, bands at 13 k-points) to 29 s (15 k-points, bands at 35 k-points) on 16 vCPUs (AMD EPYC), summing to 65 s.", "Our DFT code, HSE06 single point with band energies (68 atoms, 9 k-points, bands at 2 k-points): 2.0 min on 32 vCPUs (AMD EPYC).", "Our DFT code, r²SCAN DFPT Γ-point phonons, permittivity and Born charges with their ground state (68 atoms, 15 k-points, further k-points of its own for the field's response): 5.5 min on 16 vCPUs (AMD EPYC).", "pydefect, finite-size charge corrections, 15 runs: 2 to 4 s each on 4 vCPUs, summing to 39 s.", "Its runs, timed or not, include those on the perfect crystal, and the semilocal search for the defect's structures."]}}